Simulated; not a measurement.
{"formula": "Sc4Pd2Pt", "space_group": "R-3m", "property": "electric field gradients and quadrupole couplings", "method": {"name": "r²SCAN", "program": "dft", "known_error": "In our tests on 74 crystals, 83 quadrupole couplings of various elements lay typically 10% from the measured ones, and within 25% four times in five, though small ones can be far off."}, "notes": ["Spin–orbit coupling is left out, which can move the gradients at and beside Pt. In our tests it moved some heavy elements' by next to nothing, and Bi's in Bi₂Se₃ by over half."], "caution": "Some of these results are doubtful; see the notes after them.", "values": {"sites": null}, "structure": {"cell": {"a": 4.601, "c": 22.52}, "sites": [["Sc", "6c", 0, 0, 0.1263], ["Sc", "6c", 0, 0, 0.3773], ["Pd", "6c", 0, 0, 0.2518], ["Pt", "3a", 0, 0, 0]], "relaxed_in": "r²SCAN", "starting_structure": "a calculated one from the Alexandria database"}, "ground_state": {"method": "r²SCAN", "program": "dft", "energy_above_hull_meV_per_atom": 86, "magnetic_order": "none"}, "notes_on_the_results": {"notes": ["The gradients are for atoms at rest. Vzz is the tensor's principal value of largest size, in 10²¹ V/m², and η its asymmetry. A site's number counts its element's sites in the structure's order. None is given as a value, since a gradient at Pt didn't settle.", "The gradient at Pt didn't settle, since its Vzz of about +0.21 changes by 0.09 on a coarser mesh of k-points.", "Vzz at other sites: Sc1 −3.75, Sc2 +3.54, Pd −1.78.", "At another element's site that isn't called unsure, a coarser mesh of k-points may change the gradient by up to a quarter, or by 0.04 × 10²¹ V/m² where it is small."]}, "run_times": {"this_property": ["r²SCAN single point with electric field gradients (7 atoms, 2,916 k-points, 800 eV cutoff): 21 s on 16 vCPUs (AMD EPYC).", "r²SCAN single point with electric field gradients (7 atoms, 1,372 k-points, 800 eV cutoff): 47 s on 4 vCPUs (AMD EPYC).", "Together these used 8.7 vCPU-minutes."]}}